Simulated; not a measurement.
{"formula": "Y2GaSb", "space_group": "Cmcm", "property": "orbital make-up of the electronic states", "method": {"name": "r²SCAN+rVV10, with Löwdin's projections of the states", "program": "our DFT code", "known_error": "In our tests on 61 crystals, our DFT code and VASP agreed within 0.05 eV on a centre and 1 point on a share nine times in ten, but another choice of orbitals often changes a share by 10 to 60% of itself, and typically moves a centre by 0.1 eV, or by 0.3 for an early metal's d and 0.7 for a metal's p."}, "notes": ["Our DFT code projects the states on free atoms' orbitals, made orthogonal by Löwdin's method, and our own script averages over energy, so counts and shares are approximate.", "A shell's centre is the mean energy of the middle 80% of its filled states, over all its element's atoms, and its marks are the means around their 10% and 90% points. Its count includes its share of the bonds, so a formally empty shell has one too.", "Energies are from the Fermi level, and states are counted down to −17 eV. A shell may have gaps between its marks, so its centre is a mean and needn't be a level. Weight in a distant band can pull a mark far out, and the centre too.", "Densities of states are of both spins, and are converged to about 5%, except beside narrow peaks and in dips. Those at the Fermi level are averaged over about 0.1 eV, so beside a steep edge they take in its tail.", "The rest of the states lies in shells that aren't named, such as most elements' outer s, or in no orbital, as between the atoms. Most metals' empty p shells aren't projected on, so their neighbours' counts and shares take in part of that weight.", "The d shell of Y is wide enough to take in part of the neighbours' states, so its weight in the filled states and at the Fermi level can be too high.", "These states are calculated without spin–orbit coupling, which would split Sb 5p."], "values": {"filled_shells": {"Y 4d": {"electrons_per_atom": 2.0, "centre_eV": -2.16, "lower_mark_eV": null, "upper_mark_eV": -0.5}, "Ga 4s": {"electrons_per_atom": 1.1, "centre_eV": -6.14, "lower_mark_eV": -8.0, "upper_mark_eV": -3.3}, "Ga 4p": {"electrons_per_atom": 2.5, "centre_eV": -1.81, "lower_mark_eV": null, "upper_mark_eV": -0.6}, "Sb 5s": {"electrons_per_atom": 1.5, "centre_eV": -9.36, "lower_mark_eV": -9.9, "upper_mark_eV": -8.3}, "Sb 5p": {"electrons_per_atom": 3.9, "centre_eV": -2.49, "lower_mark_eV": -3.8, "upper_mark_eV": -1.3}}, "states_at_the_fermi_level_per_eV_per_atom": 0.3, "mean_states_per_eV_per_atom_in_ranges_from_the_fermi_level": {"−1.5 to 0 eV": 0.6, "−0.3 to 0 eV": 0.28, "0 to 0.3 eV": 0.48, "0 to 1.5 eV": 0.47}, "shares_at_the_fermi_level_percent": {"Y 4d": 77, "Ga 4p": 13, "Sb 5p": 6, "the rest": 4}, "states_at_the_fermi_level_per_eV_per_atom_of_its_element": {"Y 4d": 0.47, "Ga 4s": 0.003, "Ga 4p": 0.16, "Sb 5s": 0.001, "Sb 5p": 0.074}}, "structure": {"cell": {"a": 4.385, "b": 23.253, "c": 4.215}, "sites": [["Y", "4c", 0, 0.0599, 0.25], ["Y", "4c", 0, 0.3216, 0.25], ["Ga", "4c", 0, 0.4644, 0.25], ["Sb", "4c", 0, 0.1885, 0.25]], "relaxed_in": "r²SCAN+rVV10", "starting_structure": "a calculated one from the Alexandria database"}, "ground_state": {"method": "r²SCAN+rVV10", "program": "our DFT code", "energy_above_hull_meV_per_atom": 45, "magnetic_order": "none"}, "notes_on_the_results": {"notes": ["Part of Y 4d lies far down, among the s bands, which pull its lower mark down to −6.7 eV, so that isn't given as a value.", "Part of Ga 4p lies far down, among the s bands, which pull its lower mark down to −5.4 eV, so that isn't given as a value.", "Within 1.5 eV of the Fermi level the density of states, per eV and atom and averaged over about 0.1 eV, is highest (0.98) at −1.45 eV. It stays above half of that from −2.73 to −0.58 eV, which reaches beyond those 1.5 eV. Within 1.5 eV of the Fermi level it is lowest (0.26) at −0.30 eV."]}, "run_times": {"this_property": ["Our DFT code, r²SCAN+rVV10 single point with density of states (8 atoms, 576 k-points, 3,600-point k-mesh for the density of states): 42 s on 16 vCPUs (AMD EPYC)."]}}